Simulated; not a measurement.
{"material": "amorphous Sr₀.₆Sc₀.₄O₁.₂ on 4H-SiC", "family": "amorphous insulators on GaN and silicon carbide", "design": {"channel": "4H-SiC", "host": "Sr", "guest": "Sc", "share": 0.4, "nitrogen": 0}, "what": "one periodic stack of amorphous Sr₀.₆Sc₀.₄O₁.₂ and 4H-SiC(0001), with two interfaces", "formula": "Sc18Sr27C120H24O66Si120", "method": "Quenched from the melt with the learned potential PET-MAD, and partly relaxed in r²SCAN with the channel's inner planes held. The barriers use this stack's line-up, HSE06 edges for the channel, and dielectric-dependent PBE0 edges for the vibrating glass. The channel is two mirrored halves, whose backs are capped with hydrogen and face each other across a gap.", "check_against_measurements": {"summary": "Barriers for holes were compared with 18 photoemission values from three groups, mostly of simple oxides on GaN. A change of insulator within one group's values was 0.63 eV off, against 1.03 eV for predicting no change, but among the metal oxides alone it was hardly better than predicting no change. Barriers for electrons failed the same check (1.6 eV off, no better than no change), and oxynitrides, the interface's own dipole and the other properties are unchecked.", "properties": {"barrier for holes": {"bar": "missed, with an error in a change of 0.63 eV, where 0.5 was allowed and predicting no change gives 1.03", "least_change_taken_as_resolved": "0.65 eV"}}, "failed": {"barrier for electrons": "an error in a change of 1.63 eV, against a bar of 0.50 and 1.60 for predicting no change"}}, "known_limit": "Against 12 measured cases on GaN and SiC, ten of this method's conduction edges were within about 0.8 eV, as often high as low. MgO's was about 3 eV too low, and that of an oxide of Al and Ti 1.5 eV too high. So a change in the barrier for electrons between insulators was no better than predicting none.", "caveats": ["By our own rule, a cell is partly crystallised if its cations' strongest Bragg peak is over half a perfect crystal's. Glassy ones have 0.15 to 0.4 of it, and some lie between.", "The hybrid's gaps of these glasses can miss those of real films by about 2 eV either way. Silica's is 9.9 eV against a measured 8.9 (Afanas'ev and Stesmans, 2000), and MgO's barriers on GaN are 2.3 eV for holes and 0.1 for electrons, against a measured 1.2 and 2.8 (Supardan and colleagues, 2019)."], "quench_ps": 13.8, "partly_crystallised": false, "strongest_bragg_peak_of_the_cations": 0.27, "barriers_ev": {"electrons": -0.443, "holes": 2.25}, "r2scan_gap_at_one_k_point_ev": 1.64, "largest_force_left_ev_angstrom": 0.118, "structure_from_learned_potential": {"lattice_angstrom": [[9.228, 5.328, 0.0], [-9.228, 5.328, 0.0], [0.0, 0.0, 50.523]], "sites_fractional": [["Si", 0.9996, 0.4971, 0.5449], ["Si", 0.1641, 0.8298, 0.544], ["Si", 0.008, 0.0018, 0.5431], ["Si", 0.1705, 0.3374, 0.5434], ["Si", 0.3352, 0.6736, 0.543], ["Si", 0.3354, 0.1737, 0.5423], ["Si", 0.5002, 0.5018, 0.5332], ["Si", 0.663, 0.8329, 0.5423], ["Si", 0.5044, 0.0029, 0.5437], ["Si", 0.6704, 0.3402, 0.5433], ["Si", 0.8327, 0.6701, 0.544], ["Si", 0.8421, 0.1624, 0.5436], ["C", 0.1657, 0.6648, 0.5307], ["C", 0.3345, 0.002, 0.5316], ["C", 0.169, 0.1711, 0.5297], ["C", 0.3343, 0.5049, 0.5297], ["C", 0.5006, 0.8369, 0.5296], ["C", 0.5031, 0.3355, 0.5287], ["C", 0.6678, 0.6691, 0.5294], ["C", 0.8351, 0.995, 0.5302], ["C", 0.6722, 0.1703, 0.5317], ["C", 0.8363, 0.5043, 0.531], ["C", 0.0004, 0.8325, 0.5304], ["C", 0.0027, 0.3338, 0.5307], ["Si", 0.1659, 0.6664, 0.4933], ["Si", 0.333, 0.9997, 0.4935], ["Si", 0.1661, 0.1669, 0.4927], ["Si", 0.3321, 0.5007, 0.4918], ["Si", 0.4999, 0.8347, 0.4926], ["Si", 0.5006, 0.3326, 0.4914], ["Si", 0.6683, 0.6682, 0.4917], ["Si", 0.8337, 0.9995, 0.493], ["Si", 0.6681, 0.1674, 0.4935], ["Si", 0.8349, 0.501, 0.4934], ["Si", 0.0003, 0.8329, 0.4931], ["Si", 0.9999, 0.3332, 0.4933], ["C", 0.1667, 0.5, 0.4802], ["C", 0.3333, 0.8333, 0.4802], ["C", 0.1667, 1.0, 0.4802], ["C", 0.3333, 0.3333, 0.4802], ["C", 0.5, 0.6667, 0.4802], ["C", 0.5, 0.1667, 0.4802], ["C", 0.6667, 0.5, 0.4802], ["C", 0.8333, 0.8333, 0.4802], ["C", 0.6667, 1.0, 0.4802], ["C", 0.8333, 0.3333, 0.4802], ["C", 0.0, 0.6667, 0.4802], ["C", 0.0, 0.1667, 0.4802], ["Si", 0.1667, 0.5, 0.4427], ["Si", 0.3333, 0.8333, 0.4427], ["Si", 0.1667, 1.0, 0.4427], ["Si", 0.3333, 0.3333, 0.4427], ["Si", 0.5, 0.6667, 0.4427], ["Si", 0.5, 0.1667, 0.4427], ["Si", 0.6667, 0.5, 0.4427], ["Si", 0.8333, 0.8333, 0.4427], ["Si", 0.6667, 1.0, 0.4427], ["Si", 0.8333, 0.3333, 0.4427], ["Si", 0.0, 0.6667, 0.4427], ["Si", 0.0, 0.1667, 0.4427], ["C", 0.1667, 0.6667, 0.4303], ["C", 0.3333, 0.0, 0.4303], ["C", 0.1667, 0.1667, 0.4303], ["C", 0.3333, 0.5, 0.4303], ["C", 0.5, 0.8333, 0.4303], ["C", 0.5, 0.3333, 0.4303], ["C", 0.6667, 0.6667, 0.4303], ["C", 0.8333, 0.0, 0.4303], ["C", 0.6667, 0.1667, 0.4303], ["C", 0.8333, 0.5, 0.4303], ["C", 0.0, 0.8333, 0.4303], ["C", 0.0, 0.3333, 0.4303], ["Si", 0.1667, 0.6667, 0.3929], ["Si", 0.3333, 0.0, 0.3929], ["Si", 0.1667, 0.1667, 0.3929], ["Si", 0.3333, 0.5, 0.3929], ["Si", 0.5, 0.8333, 0.3929], ["Si", 0.5, 0.3333, 0.3929], ["Si", 0.6667, 0.6667, 0.3929], ["Si", 0.8333, 0.0, 0.3929], ["Si", 0.6667, 0.1667, 0.3929], ["Si", 0.8333, 0.5, 0.3929], ["Si", 0.0, 0.8333, 0.3929], ["Si", 0.0, 0.3333, 0.3929], ["C", 1.0, 0.5, 0.3806], ["C", 0.1667, 0.8333, 0.3806], ["C", 0.0, 0.0, 0.3806], ["C", 0.1667, 0.3333, 0.3806], ["C", 0.3333, 0.6667, 0.3806], ["C", 0.3333, 0.1667, 0.3806], ["C", 0.5, 0.5, 0.3806], ["C", 0.6667, 0.8333, 0.3806], ["C", 0.5, 1.0, 0.3806], ["C", 0.6667, 0.3333, 0.3806], ["C", 0.8333, 0.6667, 0.3806], ["C", 0.8333, 0.1667, 0.3806], ["Si", 1.0, 0.5, 0.3431], ["Si", 0.1667, 0.8333, 0.3431], ["Si", 0.0, 0.0, 0.3431], ["Si", 0.1667, 0.3333, 0.3431], ["Si", 0.3333, 0.6667, 0.3431], ["Si", 0.3333, 0.1667, 0.3431], ["Si", 0.5, 0.5, 0.3431], ["Si", 0.6667, 0.8333, 0.3431], ["Si", 0.5, 1.0, 0.3431], ["Si", 0.6667, 0.3333, 0.3431], ["Si", 0.8333, 0.6667, 0.3431], ["Si", 0.8333, 0.1667, 0.3431], ["C", 0.1667, 0.6667, 0.3306], ["C", 0.3333, 0.0, 0.3306], ["C", 0.1667, 0.1667, 0.3306], ["C", 0.3333, 0.5, 0.3306], ["C", 0.5, 0.8333, 0.3306], ["C", 0.5, 0.3333, 0.3306], ["C", 0.6667, 0.6667, 0.3306], ["C", 0.8333, 0.0, 0.3306], ["C", 0.6667, 0.1667, 0.3306], ["C", 0.8333, 0.5, 0.3306], ["C", 0.0, 0.8333, 0.3306], ["C", 0.0, 0.3333, 0.3306], ["H", 0.1667, 0.6667, 0.3094], ["H", 0.3333, 0.0, 0.3094], ["H", 0.1667, 0.1667, 0.3094], ["H", 0.3333, 0.5, 0.3094], ["H", 0.5, 0.8333, 0.3094], ["H", 0.5, 0.3333, 0.3094], ["H", 0.6667, 0.6667, 0.3094], ["H", 0.8333, 0.0, 0.3094], ["H", 0.6667, 0.1667, 0.3094], ["H", 0.8333, 0.5, 0.3094], ["H", 0.0, 0.8333, 0.3094], ["H", 0.0, 0.3333, 0.3094], ["Si", 0.9978, 0.5138, 0.999], ["Si", 0.1744, 0.8371, 0.0], ["Si", 0.9966, 0.0026, 0.0002], ["Si", 0.1669, 0.3348, 0.9997], ["Si", 0.3244, 0.6612, 0.9978], ["Si", 0.3345, 0.1675, 1.0], ["Si", 0.4966, 0.5017, 0.997], ["Si", 0.6662, 0.8385, 0.9975], ["Si", 0.5008, 0.0018, 0.9989], ["Si", 0.664, 0.3388, 0.9992], ["Si", 0.8294, 0.6674, 0.0083], ["Si", 0.834, 0.1742, 0.999], ["C", 0.1657, 0.6697, 0.013], ["C", 0.3365, 0.0033, 0.0128], ["C", 0.1653, 0.166, 0.0125], ["C", 0.333, 0.5005, 0.0119], ["C", 0.4972, 0.8324, 0.0107], ["C", 0.4986, 0.3372, 0.0117], ["C", 0.6634, 0.67, 0.0116], ["C", 0.8315, 0.0041, 0.0119], ["C", 0.6659, 0.171, 0.0117], ["C", 0.829, 0.5004, 0.0137], ["C", 0.0006, 0.835, 0.0118], ["C", 0.0005, 0.3418, 0.0112], ["Si", 0.1673, 0.6669, 0.0497], ["Si", 0.3347, 0.0005, 0.0498], ["Si", 0.1666, 0.167, 0.0497], ["Si", 0.3333, 0.4999, 0.0491], ["Si", 0.4993, 0.8332, 0.0487], ["Si", 0.4993, 0.3339, 0.0493], ["Si", 0.6645, 0.667, 0.0501], ["Si", 0.8326, 0.0013, 0.0494], ["Si", 0.6661, 0.167, 0.0493], ["Si", 0.8326, 0.4988, 0.0509], ["Si", 0.0011, 0.8343, 0.0504], ["Si", 0.0005, 0.3353, 0.0491], ["C", 0.1667, 0.5, 0.0622], ["C", 0.3333, 0.8333, 0.0622], ["C", 0.1667, 1.0, 0.0622], ["C", 0.3333, 0.3333, 0.0622], ["C", 0.5, 0.6667, 0.0622], ["C", 0.5, 0.1667, 0.0622], ["C", 0.6667, 0.5, 0.0622], ["C", 0.8333, 0.8333, 0.0622], ["C", 0.6667, 1.0, 0.0622], ["C", 0.8333, 0.3333, 0.0622], ["C", 0.0, 0.6667, 0.0622], ["C", 0.0, 0.1667, 0.0622], ["Si", 0.1667, 0.5, 0.0997], ["Si", 0.3333, 0.8333, 0.0997], ["Si", 0.1667, 1.0, 0.0997], ["Si", 0.3333, 0.3333, 0.0997], ["Si", 0.5, 0.6667, 0.0997], ["Si", 0.5, 0.1667, 0.0997], ["Si", 0.6667, 0.5, 0.0997], ["Si", 0.8333, 0.8333, 0.0997], ["Si", 0.6667, 1.0, 0.0997], ["Si", 0.8333, 0.3333, 0.0997], ["Si", 0.0, 0.6667, 0.0997], ["Si", 0.0, 0.1667, 0.0997], ["C", 0.1667, 0.6667, 0.1122], ["C", 0.3333, 0.0, 0.1122], ["C", 0.1667, 0.1667, 0.1122], ["C", 0.3333, 0.5, 0.1122], ["C", 0.5, 0.8333, 0.1122], ["C", 0.5, 0.3333, 0.1122], ["C", 0.6667, 0.6667, 0.1122], ["C", 0.8333, 0.0, 0.1122], ["C", 0.6667, 0.1667, 0.1122], ["C", 0.8333, 0.5, 0.1122], ["C", 0.0, 0.8333, 0.1122], ["C", 0.0, 0.3333, 0.1122], ["Si", 0.1667, 0.6667, 0.1495], ["Si", 0.3333, 0.0, 0.1495], ["Si", 0.1667, 0.1667, 0.1495], ["Si", 0.3333, 0.5, 0.1495], ["Si", 0.5, 0.8333, 0.1495], ["Si", 0.5, 0.3333, 0.1495], ["Si", 0.6667, 0.6667, 0.1495], ["Si", 0.8333, 0.0, 0.1495], ["Si", 0.6667, 0.1667, 0.1495], ["Si", 0.8333, 0.5, 0.1495], ["Si", 0.0, 0.8333, 0.1495], ["Si", 0.0, 0.3333, 0.1495], ["C", 1.0, 0.5, 0.1619], ["C", 0.1667, 0.8333, 0.1619], ["C", 0.0, 0.0, 0.1619], ["C", 0.1667, 0.3333, 0.1619], ["C", 0.3333, 0.6667, 0.1619], ["C", 0.3333, 0.1667, 0.1619], ["C", 0.5, 0.5, 0.1619], ["C", 0.6667, 0.8333, 0.1619], ["C", 0.5, 1.0, 0.1619], ["C", 0.6667, 0.3333, 0.1619], ["C", 0.8333, 0.6667, 0.1619], ["C", 0.8333, 0.1667, 0.1619], ["Si", 1.0, 0.5, 0.1993], ["Si", 0.1667, 0.8333, 0.1993], ["Si", 0.0, 0.0, 0.1993], ["Si", 0.1667, 0.3333, 0.1993], ["Si", 0.3333, 0.6667, 0.1993], ["Si", 0.3333, 0.1667, 0.1993], ["Si", 0.5, 0.5, 0.1993], ["Si", 0.6667, 0.8333, 0.1993], ["Si", 0.5, 1.0, 0.1993], ["Si", 0.6667, 0.3333, 0.1993], ["Si", 0.8333, 0.6667, 0.1993], ["Si", 0.8333, 0.1667, 0.1993], ["C", 0.1667, 0.6667, 0.2118], ["C", 0.3333, 0.0, 0.2118], ["C", 0.1667, 0.1667, 0.2118], ["C", 0.3333, 0.5, 0.2118], ["C", 0.5, 0.8333, 0.2118], ["C", 0.5, 0.3333, 0.2118], ["C", 0.6667, 0.6667, 0.2118], ["C", 0.8333, 0.0, 0.2118], ["C", 0.6667, 0.1667, 0.2118], ["C", 0.8333, 0.5, 0.2118], ["C", 0.0, 0.8333, 0.2118], ["C", 0.0, 0.3333, 0.2118], ["H", 0.1667, 0.6667, 0.233], ["H", 0.3333, 0.0, 0.233], ["H", 0.1667, 0.1667, 0.233], ["H", 0.3333, 0.5, 0.233], ["H", 0.5, 0.8333, 0.233], ["H", 0.5, 0.3333, 0.233], ["H", 0.6667, 0.6667, 0.233], ["H", 0.8333, 0.0, 0.233], ["H", 0.6667, 0.1667, 0.233], ["H", 0.8333, 0.5, 0.233], ["H", 0.0, 0.8333, 0.233], ["H", 0.0, 0.3333, 0.233], ["Sr", 0.4712, 0.7266, 0.9331], ["Sr", 0.9257, 0.2278, 0.8749], ["O", 0.6609, 0.3539, 0.575], ["O", 0.3707, 0.8647, 0.6328], ["Sr", 0.8285, 0.0135, 0.9331], ["O", 0.3518, 0.2042, 0.5736], ["O", 0.3457, 0.9998, 0.7347], ["O", 0.4969, 0.3752, 0.6875], ["Sc", 0.166, 0.1495, 0.9481], ["Sr", 0.5634, 0.6808, 0.6686], ["Sr", 0.1559, 0.0486, 0.8812], ["O", 0.9229, 0.9827, 0.8668], ["Sr", 0.2233, 0.122, 0.7655], ["Sc", 0.3268, 0.2637, 0.8323], ["Sc", 0.2356, 0.8741, 0.6594], ["O", 0.993, 0.9944, 0.9677], ["O", 0.797, 0.7242, 0.6922], ["O", 0.1287, 0.4896, 0.8895], ["Sr", 0.3311, 0.0158, 0.5996], ["O", 0.2216, 0.1599, 0.7135], ["O", 0.7059, 0.2298, 0.6527], ["O", 0.6738, 0.8398, 0.9657], ["O", 0.1584, 0.1171, 0.8114], ["O", 0.6526, 0.8961, 0.898], ["Sc", 0.4085, 0.1717, 0.7077], ["O", 0.1052, 0.2186, 0.9153], ["O", 0.4067, 0.0451, 0.7931], ["O", 0.2151, 0.2998, 0.8598], ["Sr", 0.9575, 0.7591, 0.9463], ["O", 0.5058, 0.0106, 0.9661], ["Sr", 0.5871, 0.4562, 0.9265], ["O", 0.107, 0.8257, 0.838], ["Sc", 0.9513, 0.0404, 0.8276], ["Sr", 0.7239, 0.2098, 0.5995], ["O", 0.3768, 0.1283, 0.8528], ["O", 0.7192, 0.5289, 0.6413], ["O", 0.5123, 0.9993, 0.5764], ["O", 0.5073, 0.5148, 0.9654], ["O", 0.6354, 0.7277, 0.8436], ["Sc", 0.8789, 0.6385, 0.6682], ["O", 0.1958, 0.3626, 0.5749], ["Sr", 0.7552, 0.8718, 0.7584], ["Sc", 0.5644, 0.0069, 0.6545], ["Sc", 0.7398, 0.7978, 0.8792], ["O", 0.5983, 0.9251, 0.6856], ["O", 0.0439, 0.8268, 0.6453], ["O", 0.6396, 0.0187, 0.7462], ["Sr", 0.8373, 0.9236, 0.6027], ["O", 0.8251, 0.883, 0.8041], ["O", 0.3425, 0.6819, 0.5749], ["Sr", 0.1941, 0.5193, 0.6088], ["Sr", 0.9683, 0.7737, 0.7942], ["O", 0.4442, 0.5361, 0.8995], ["O", 0.9973, 0.3219, 0.6895], ["Sc", 0.5142, 0.0906, 0.7589], ["O", 0.1552, 0.8195, 0.576], ["O", 0.4976, 0.1694, 0.9217], ["O", 0.4438, 0.4537, 0.8167], ["Sc", 0.6155, 0.6417, 0.8034], ["Sr", 0.2335, 0.3306, 0.6811], ["Sc", 0.6614, 0.1948, 0.9452], ["Sr", 0.5565, 0.4863, 0.5981], ["O", 0.7914, 0.2193, 0.9145], ["O", 0.3933, 0.848, 0.8467], ["O", 0.8432, 0.1422, 0.8312], ["O", 0.6746, 0.3564, 0.967], ["O", 0.336, 0.856, 0.9112], ["Sr", 0.9657, 0.6524, 0.6052], ["Sr", 0.6142, 0.9384, 0.817], ["O", 0.4121, 0.0711, 0.6726], ["O", 0.1517, 0.9827, 0.9252], ["O", 0.8884, 0.5145, 0.6986], ["O", 0.8098, 0.6759, 0.5759], ["Sr", 0.5336, 0.0365, 0.8853], ["Sr", 0.3913, 0.603, 0.8492], ["O", 0.9781, 0.5416, 0.9682], ["O", 0.5345, 0.7446, 0.7861], ["O", 0.1845, 0.8475, 0.9684], ["Sc", 0.2432, 0.3939, 0.8945], ["O", 0.8565, 0.1439, 0.5751], ["Sr", 0.054, 0.8975, 0.7126], ["O", 0.6426, 0.8132, 0.5744], ["Sc", 0.4982, 0.8112, 0.6021], ["O", 0.0703, 0.2835, 0.6356], ["O", 0.1618, 0.3163, 0.9677], ["O", 0.6642, 0.9723, 0.6245], ["Sc", 0.3093, 0.9586, 0.8286], ["O", 0.7952, 0.7026, 0.9086], ["Sc", 0.9311, 0.3179, 0.6536], ["Sr", 0.7559, 0.196, 0.7105], ["O", 0.5874, 0.2619, 0.7333], ["O", 0.0327, 0.5356, 0.6497], ["Sc", 0.3308, 0.9824, 0.9399], ["O", 0.0075, 0.9169, 0.7555], ["O", 0.7308, 0.6247, 0.7726], ["O", 0.3335, 0.1608, 0.9676], ["O", 0.9946, 0.4882, 0.5772], ["Sc", 0.098, 0.5522, 0.6894], ["Sr", 0.1655, 0.7216, 0.8776], ["Sr", 0.4071, 0.8179, 0.718], ["O", 0.2969, 0.6388, 0.9667], ["Sc", 0.5648, 0.3235, 0.6548], ["O", 0.0312, 0.0087, 0.5748], ["Sr", 0.0419, 0.4096, 0.9405], ["Sr", 0.7023, 0.5216, 0.7272], ["O", 0.8314, 0.1821, 0.9667], ["Sr", 0.1801, 0.1972, 0.6053], ["O", 0.3026, 0.5807, 0.693], ["O", 0.4704, 0.6386, 0.6227], ["O", 0.4189, 0.2692, 0.6279], ["O", 0.1759, 0.7694, 0.6929]]}, "structure_after_r2scan": {"lattice_angstrom": [[9.228, 5.328, 0.0], [-9.228, 5.328, 0.0], [0.0, 0.0, 50.523]], "sites_fractional": [["Si", 0.0015, 0.4957, 0.5444], ["Si", 0.1619, 0.8271, 0.544], ["Si", 0.0032, 0.9977, 0.5431], ["Si", 0.1704, 0.3352, 0.5432], ["Si", 0.3344, 0.6708, 0.5427], ["Si", 0.3345, 0.1707, 0.5425], ["Si", 0.5001, 0.5007, 0.5334], ["Si", 0.6638, 0.8322, 0.5417], ["Si", 0.5046, 0.9997, 0.5435], ["Si", 0.6715, 0.3361, 0.5435], ["Si", 0.8309, 0.6658, 0.5438], ["Si", 0.8432, 0.1631, 0.5433], ["C", 0.1659, 0.6642, 0.5306], ["C", 0.334, 0.9995, 0.5319], ["C", 0.1675, 0.1675, 0.5301], ["C", 0.334, 0.5028, 0.5295], ["C", 0.5001, 0.8342, 0.5295], ["C", 0.5033, 0.3341, 0.5294], ["C", 0.6677, 0.6674, 0.5293], ["C", 0.8346, 0.995, 0.5299], ["C", 0.6717, 0.1677, 0.5315], ["C", 0.8363, 0.5015, 0.5311], ["C", 0.9987, 0.8302, 0.5304], ["C", 0.0037, 0.3332, 0.5303], ["Si", 0.166, 0.6663, 0.4932], ["Si", 0.3327, 0.9991, 0.4936], ["Si", 0.1657, 0.1661, 0.4929], ["Si", 0.3322, 0.5005, 0.4917], ["Si", 0.4998, 0.8343, 0.4925], ["Si", 0.5007, 0.3327, 0.4916], ["Si", 0.668, 0.6677, 0.4915], ["Si", 0.8336, 0.9993, 0.4928], ["Si", 0.6683, 0.167, 0.4935], ["Si", 0.8349, 0.5005, 0.4934], ["Si", 0.9998, 0.8322, 0.4932], ["Si", 0.0003, 0.333, 0.4931], ["C", 0.1667, 0.5, 0.4802], ["C", 0.3333, 0.8333, 0.4802], ["C", 0.1667, 1.0, 0.4802], ["C", 0.3333, 0.3333, 0.4802], ["C", 0.5, 0.6667, 0.4802], ["C", 0.5, 0.1667, 0.4802], ["C", 0.6667, 0.5, 0.4802], ["C", 0.8333, 0.8333, 0.4802], ["C", 0.6667, 1.0, 0.4802], ["C", 0.8333, 0.3333, 0.4802], ["C", 0.0, 0.6667, 0.4802], ["C", 0.0, 0.1667, 0.4802], ["Si", 0.1667, 0.5, 0.4427], ["Si", 0.3333, 0.8333, 0.4427], ["Si", 0.1667, 1.0, 0.4427], ["Si", 0.3333, 0.3333, 0.4427], ["Si", 0.5, 0.6667, 0.4427], ["Si", 0.5, 0.1667, 0.4427], ["Si", 0.6667, 0.5, 0.4427], ["Si", 0.8333, 0.8333, 0.4427], ["Si", 0.6667, 1.0, 0.4427], ["Si", 0.8333, 0.3333, 0.4427], ["Si", 0.0, 0.6667, 0.4427], ["Si", 0.0, 0.1667, 0.4427], ["C", 0.1667, 0.6667, 0.4303], ["C", 0.3333, 0.0, 0.4303], ["C", 0.1667, 0.1667, 0.4303], ["C", 0.3333, 0.5, 0.4303], ["C", 0.5, 0.8333, 0.4303], ["C", 0.5, 0.3333, 0.4303], ["C", 0.6667, 0.6667, 0.4303], ["C", 0.8333, 0.0, 0.4303], ["C", 0.6667, 0.1667, 0.4303], ["C", 0.8333, 0.5, 0.4303], ["C", 0.0, 0.8333, 0.4303], ["C", 0.0, 0.3333, 0.4303], ["Si", 0.1667, 0.6667, 0.3929], ["Si", 0.3333, 0.0, 0.3929], ["Si", 0.1667, 0.1667, 0.3929], ["Si", 0.3333, 0.5, 0.3929], ["Si", 0.5, 0.8333, 0.3929], ["Si", 0.5, 0.3333, 0.3929], ["Si", 0.6667, 0.6667, 0.3929], ["Si", 0.8333, 0.0, 0.3929], ["Si", 0.6667, 0.1667, 0.3929], ["Si", 0.8333, 0.5, 0.3929], ["Si", 0.0, 0.8333, 0.3929], ["Si", 0.0, 0.3333, 0.3929], ["C", 1.0, 0.5, 0.3806], ["C", 0.1667, 0.8333, 0.3806], ["C", 0.0, 0.0, 0.3806], ["C", 0.1667, 0.3333, 0.3806], ["C", 0.3333, 0.6667, 0.3806], ["C", 0.3333, 0.1667, 0.3806], ["C", 0.5, 0.5, 0.3806], ["C", 0.6667, 0.8333, 0.3806], ["C", 0.5, 1.0, 0.3806], ["C", 0.6667, 0.3333, 0.3806], ["C", 0.8333, 0.6667, 0.3806], ["C", 0.8333, 0.1667, 0.3806], ["Si", 1.0, 0.5, 0.3431], ["Si", 0.1667, 0.8333, 0.3431], ["Si", 0.0, 0.0, 0.3431], ["Si", 0.1667, 0.3333, 0.3431], ["Si", 0.3333, 0.6667, 0.3431], ["Si", 0.3333, 0.1667, 0.3431], ["Si", 0.5, 0.5, 0.3431], ["Si", 0.6667, 0.8333, 0.3431], ["Si", 0.5, 1.0, 0.3431], ["Si", 0.6667, 0.3333, 0.3431], ["Si", 0.8333, 0.6667, 0.3431], ["Si", 0.8333, 0.1667, 0.3431], ["C", 0.1667, 0.6667, 0.3306], ["C", 0.3333, 0.0, 0.3306], ["C", 0.1667, 0.1667, 0.3306], ["C", 0.3333, 0.5, 0.3306], ["C", 0.5, 0.8333, 0.3306], ["C", 0.5, 0.3333, 0.3306], ["C", 0.6667, 0.6667, 0.3306], ["C", 0.8333, 0.0, 0.3306], ["C", 0.6667, 0.1667, 0.3306], ["C", 0.8333, 0.5, 0.3306], ["C", 0.0, 0.8333, 0.3306], ["C", 0.0, 0.3333, 0.3306], ["H", 0.1667, 0.6667, 0.3094], ["H", 0.3333, 0.0, 0.3094], ["H", 0.1667, 0.1667, 0.3094], ["H", 0.3333, 0.5, 0.3094], ["H", 0.5, 0.8333, 0.3094], ["H", 0.5, 0.3333, 0.3094], ["H", 0.6667, 0.6667, 0.3094], ["H", 0.8333, 0.0, 0.3094], ["H", 0.6667, 0.1667, 0.3094], ["H", 0.8333, 0.5, 0.3094], ["H", 0.0, 0.8333, 0.3094], ["H", 0.0, 0.3333, 0.3094], ["Si", 0.9988, 0.5088, 0.9988], ["Si", 0.1726, 0.8332, 0.0006], ["Si", 0.9942, 0.998, 0.001], ["Si", 0.1664, 0.3327, 0.9994], ["Si", 0.326, 0.6613, 0.9982], ["Si", 0.3343, 0.1648, 0.9998], ["Si", 0.4972, 0.4989, 0.9975], ["Si", 0.6649, 0.8344, 0.9985], ["Si", 0.4986, 0.9971, 0.9992], ["Si", 0.6634, 0.3337, 0.9991], ["Si", 0.8289, 0.6645, 0.0087], ["Si", 0.8325, 0.1692, 0.9992], ["C", 0.1651, 0.6662, 0.013], ["C", 0.3353, 0.0007, 0.0128], ["C", 0.165, 0.1639, 0.0122], ["C", 0.3327, 0.4986, 0.0117], ["C", 0.4971, 0.8303, 0.0113], ["C", 0.4987, 0.3341, 0.0116], ["C", 0.6629, 0.6668, 0.0122], ["C", 0.8304, 0.001, 0.0123], ["C", 0.665, 0.167, 0.0117], ["C", 0.8291, 0.4976, 0.0131], ["C", 0.9997, 0.832, 0.0124], ["C", 0.9996, 0.3376, 0.0111], ["Si", 0.1671, 0.6661, 0.0497], ["Si", 0.3346, 0.0001, 0.0498], ["Si", 0.1666, 0.1667, 0.0496], ["Si", 0.333, 0.4993, 0.049], ["Si", 0.4992, 0.8329, 0.0489], ["Si", 0.4991, 0.3331, 0.0492], ["Si", 0.6646, 0.6664, 0.0503], ["Si", 0.8324, 0.0008, 0.0496], ["Si", 0.6657, 0.1663, 0.0492], ["Si", 0.8325, 0.4983, 0.0507], ["Si", 0.0008, 0.8336, 0.0507], ["Si", 0.0006, 0.3347, 0.049], ["C", 0.1667, 0.5, 0.0622], ["C", 0.3333, 0.8333, 0.0622], ["C", 0.1667, 1.0, 0.0622], ["C", 0.3333, 0.3333, 0.0622], ["C", 0.5, 0.6667, 0.0622], ["C", 0.5, 0.1667, 0.0622], ["C", 0.6667, 0.5, 0.0622], ["C", 0.8333, 0.8333, 0.0622], ["C", 0.6667, 1.0, 0.0622], ["C", 0.8333, 0.3333, 0.0622], ["C", 0.0, 0.6667, 0.0622], ["C", 0.0, 0.1667, 0.0622], ["Si", 0.1667, 0.5, 0.0997], ["Si", 0.3333, 0.8333, 0.0997], ["Si", 0.1667, 1.0, 0.0997], ["Si", 0.3333, 0.3333, 0.0997], ["Si", 0.5, 0.6667, 0.0997], ["Si", 0.5, 0.1667, 0.0997], ["Si", 0.6667, 0.5, 0.0997], ["Si", 0.8333, 0.8333, 0.0997], ["Si", 0.6667, 1.0, 0.0997], ["Si", 0.8333, 0.3333, 0.0997], ["Si", 0.0, 0.6667, 0.0997], ["Si", 0.0, 0.1667, 0.0997], ["C", 0.1667, 0.6667, 0.1122], ["C", 0.3333, 0.0, 0.1122], ["C", 0.1667, 0.1667, 0.1122], ["C", 0.3333, 0.5, 0.1122], ["C", 0.5, 0.8333, 0.1122], ["C", 0.5, 0.3333, 0.1122], ["C", 0.6667, 0.6667, 0.1122], ["C", 0.8333, 0.0, 0.1122], ["C", 0.6667, 0.1667, 0.1122], ["C", 0.8333, 0.5, 0.1122], ["C", 0.0, 0.8333, 0.1122], ["C", 0.0, 0.3333, 0.1122], ["Si", 0.1667, 0.6667, 0.1495], ["Si", 0.3333, 0.0, 0.1495], ["Si", 0.1667, 0.1667, 0.1495], ["Si", 0.3333, 0.5, 0.1495], ["Si", 0.5, 0.8333, 0.1495], ["Si", 0.5, 0.3333, 0.1495], ["Si", 0.6667, 0.6667, 0.1495], ["Si", 0.8333, 0.0, 0.1495], ["Si", 0.6667, 0.1667, 0.1495], ["Si", 0.8333, 0.5, 0.1495], ["Si", 0.0, 0.8333, 0.1495], ["Si", 0.0, 0.3333, 0.1495], ["C", 1.0, 0.5, 0.1619], ["C", 0.1667, 0.8333, 0.1619], ["C", 0.0, 0.0, 0.1619], ["C", 0.1667, 0.3333, 0.1619], ["C", 0.3333, 0.6667, 0.1619], ["C", 0.3333, 0.1667, 0.1619], ["C", 0.5, 0.5, 0.1619], ["C", 0.6667, 0.8333, 0.1619], ["C", 0.5, 1.0, 0.1619], ["C", 0.6667, 0.3333, 0.1619], ["C", 0.8333, 0.6667, 0.1619], ["C", 0.8333, 0.1667, 0.1619], ["Si", 1.0, 0.5, 0.1993], ["Si", 0.1667, 0.8333, 0.1993], ["Si", 0.0, 0.0, 0.1993], ["Si", 0.1667, 0.3333, 0.1993], ["Si", 0.3333, 0.6667, 0.1993], ["Si", 0.3333, 0.1667, 0.1993], ["Si", 0.5, 0.5, 0.1993], ["Si", 0.6667, 0.8333, 0.1993], ["Si", 0.5, 1.0, 0.1993], ["Si", 0.6667, 0.3333, 0.1993], ["Si", 0.8333, 0.6667, 0.1993], ["Si", 0.8333, 0.1667, 0.1993], ["C", 0.1667, 0.6667, 0.2118], ["C", 0.3333, 0.0, 0.2118], ["C", 0.1667, 0.1667, 0.2118], ["C", 0.3333, 0.5, 0.2118], ["C", 0.5, 0.8333, 0.2118], ["C", 0.5, 0.3333, 0.2118], ["C", 0.6667, 0.6667, 0.2118], ["C", 0.8333, 0.0, 0.2118], ["C", 0.6667, 0.1667, 0.2118], ["C", 0.8333, 0.5, 0.2118], ["C", 0.0, 0.8333, 0.2118], ["C", 0.0, 0.3333, 0.2118], ["H", 0.1667, 0.6667, 0.233], ["H", 0.3333, 0.0, 0.233], ["H", 0.1667, 0.1667, 0.233], ["H", 0.3333, 0.5, 0.233], ["H", 0.5, 0.8333, 0.233], ["H", 0.5, 0.3333, 0.233], ["H", 0.6667, 0.6667, 0.233], ["H", 0.8333, 0.0, 0.233], ["H", 0.6667, 0.1667, 0.233], ["H", 0.8333, 0.5, 0.233], ["H", 0.0, 0.8333, 0.233], ["H", 0.0, 0.3333, 0.233], ["Sr", 0.4768, 0.6838, 0.9357], ["Sr", 0.9136, 0.1712, 0.8751], ["O", 0.6643, 0.3428, 0.5755], ["O", 0.3691, 0.8442, 0.6316], ["Sr", 0.8209, 0.9937, 0.934], ["O", 0.3508, 0.1977, 0.574], ["O", 0.3545, 0.9601, 0.7354], ["O", 0.4918, 0.3357, 0.6897], ["Sc", 0.1584, 0.1375, 0.9493], ["Sr", 0.5528, 0.6423, 0.6682], ["Sr", 0.1623, 0.9981, 0.8823], ["O", 0.927, 0.9313, 0.8669], ["Sr", 0.2171, 0.0527, 0.7657], ["Sc", 0.3228, 0.2131, 0.8329], ["Sc", 0.2384, 0.8546, 0.6589], ["O", 0.9866, 0.9834, 0.9685], ["O", 0.7786, 0.6864, 0.6918], ["O", 0.1179, 0.4425, 0.8854], ["Sr", 0.3322, 0.0061, 0.5992], ["O", 0.2141, 0.1055, 0.714], ["O", 0.7026, 0.2024, 0.6536], ["O", 0.6701, 0.83, 0.9666], ["O", 0.1588, 0.0697, 0.811], ["O", 0.6525, 0.8646, 0.8976], ["Sc", 0.4077, 0.1301, 0.7083], ["O", 0.0804, 0.1912, 0.9167], ["O", 0.4138, 0.9993, 0.7926], ["O", 0.2104, 0.2392, 0.8614], ["Sr", 0.9537, 0.7407, 0.9468], ["O", 0.4998, 0.0, 0.9664], ["Sr", 0.5745, 0.4216, 0.9278], ["O", 0.1072, 0.7702, 0.8344], ["Sc", 0.9534, 0.9839, 0.8279], ["Sr", 0.7201, 0.1918, 0.6], ["O", 0.376, 0.0769, 0.8519], ["O", 0.7055, 0.4931, 0.6418], ["O", 0.5131, 0.9923, 0.5762], ["O", 0.5102, 0.5107, 0.9657], ["O", 0.6322, 0.6846, 0.8446], ["Sc", 0.8691, 0.6094, 0.6677], ["O", 0.1981, 0.3582, 0.5748], ["Sr", 0.7525, 0.8121, 0.7595], ["Sc", 0.5624, 0.9789, 0.6541], ["Sc", 0.7377, 0.7596, 0.88], ["O", 0.5954, 0.8936, 0.6852], ["O", 0.0348, 0.796, 0.6481], ["O", 0.6416, 0.9668, 0.7469], ["Sr", 0.8263, 0.8773, 0.6041], ["O", 0.8261, 0.8217, 0.8046], ["O", 0.3393, 0.6756, 0.5748], ["Sr", 0.1946, 0.5085, 0.6088], ["Sr", 0.9578, 0.7018, 0.794], ["O", 0.426, 0.4925, 0.9006], ["O", 0.9895, 0.2973, 0.6902], ["Sc", 0.5245, 0.0507, 0.7589], ["O", 0.149, 0.8146, 0.5761], ["O", 0.4909, 0.147, 0.9214], ["O", 0.4426, 0.4077, 0.8194], ["Sc", 0.6128, 0.5902, 0.8048], ["Sr", 0.2219, 0.2877, 0.6829], ["Sc", 0.6543, 0.1747, 0.9454], ["Sr", 0.5426, 0.4511, 0.5985], ["O", 0.7765, 0.1857, 0.9136], ["O", 0.3919, 0.7998, 0.8463], ["O", 0.8461, 0.0865, 0.8305], ["O", 0.6714, 0.3418, 0.9666], ["O", 0.3031, 0.8426, 0.9079], ["Sr", 0.9607, 0.6353, 0.6042], ["Sr", 0.6141, 0.8852, 0.818], ["O", 0.4155, 0.0483, 0.6718], ["O", 0.1427, 0.9723, 0.9271], ["O", 0.9222, 0.5356, 0.7015], ["O", 0.8053, 0.6648, 0.5759], ["Sr", 0.5239, 0.004, 0.8857], ["Sr", 0.3893, 0.5564, 0.8509], ["O", 0.9804, 0.5295, 0.9675], ["O", 0.5333, 0.6916, 0.7865], ["O", 0.1786, 0.8399, 0.969], ["Sc", 0.2274, 0.3471, 0.8942], ["O", 0.8631, 0.1517, 0.5746], ["Sr", 0.0468, 0.8341, 0.712], ["O", 0.6464, 0.8132, 0.5737], ["Sc", 0.4988, 0.7983, 0.601], ["O", 0.0769, 0.2686, 0.6375], ["O", 0.161, 0.3139, 0.9673], ["O", 0.6677, 0.9546, 0.6242], ["Sc", 0.3113, 0.9093, 0.8274], ["O", 0.7833, 0.6614, 0.9095], ["Sc", 0.9281, 0.2932, 0.6539], ["Sr", 0.752, 0.1298, 0.7102], ["O", 0.5995, 0.2167, 0.7318], ["O", 0.0233, 0.5093, 0.6503], ["Sc", 0.3211, 0.9648, 0.94], ["O", 0.0027, 0.8452, 0.7555], ["O", 0.7187, 0.5603, 0.7735], ["O", 0.3334, 0.1571, 0.9673], ["O", 0.0012, 0.4865, 0.5767], ["Sc", 0.1027, 0.5305, 0.6888], ["Sr", 0.158, 0.6738, 0.8747], ["Sr", 0.412, 0.7741, 0.719], ["O", 0.3066, 0.6477, 0.9668], ["Sc", 0.5523, 0.286, 0.6558], ["O", 0.0148, 0.9955, 0.5752], ["Sr", 0.0235, 0.3829, 0.9393], ["Sr", 0.7023, 0.4769, 0.7274], ["O", 0.8278, 0.1715, 0.9667], ["Sr", 0.1662, 0.1817, 0.6038], ["O", 0.3016, 0.541, 0.6932], ["O", 0.4754, 0.6241, 0.6211], ["O", 0.4042, 0.2364, 0.6291], ["O", 0.2099, 0.7514, 0.6913]]}, "definitions": "The barrier for holes is the channel's valence edge less the insulator's, and that for electrons is the insulator's conduction edge less the channel's. By our own rule, the glass's valence edge passes over one filled level for every 20 anions, which in oxides usually puts it 0.2 to 0.7 eV under the highest, and with nitrogen can put it further. Its conduction edge passes over up to as many empty levels that are spread over fewer than ten atoms.", "run_times": ["r²SCAN and HSE06 on the channel's crystal (8 atoms): 8 s on 16 vCPUs (Intel Xeon).", "melt, quench and vibrations of the glass with PET-MAD, 6 runs (99 atoms): 781 to 2,694 s each on 4 vCPUs (AMD EPYC, Intel Xeon).", "r²SCAN relaxation of the glass in the DFT code, 6 runs (99 atoms): 149 to 707 s each on 16 vCPUs (AMD EPYC, Intel Xeon).", "levels of the glass in the DFT code, once with HSE06 and twice with dielectric-dependent PBE0, 6 runs (99 atoms): 249 to 1,090 s each on 16 vCPUs (AMD EPYC, Intel Xeon).", "melt and quench of the insulator on the channel with PET-MAD, 10 runs (279 atoms): 1,026 to 2,203 s each on 16 vCPUs (AMD EPYC).", "r²SCAN relaxation of the stack in the DFT code, 10 runs (375 atoms): 272 to 489 s each on 16 vCPUs (AMD EPYC, Intel Xeon)."]}